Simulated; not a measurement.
{"formula": "Mo2BC", "space_group": "Cmcm", "property": "the elastic constants, and the bulk, shear and Young's moduli, in a hybrid", "method": {"name": "small strains in a hybrid, starting from the crystal as relaxed in B3LYP", "program": "dft", "run_in": "B3LYP", "as_run": ["The DFT code strained the relaxed crystal in B3LYP. Its stresses are corrected for a coarse k-mesh by runs of r²SCAN. r²SCAN has next to no gap there, so a second coarse mesh checks that correction. With unscreened exchange a metal's shear constants may be further off."], "in_general": "The crystal is strained slightly along each independent direction, in the hybrid that relaxed it and its own magnetic order. Each cell's atoms are relaxed on a coarse k-mesh, and r²SCAN's change of stress on a fine one corrects for that, except in a magnetic or correlated insulator, or where a strain nearly closes r²SCAN's gap. The moduli are Hill's means at 0 K. The DFT code relaxes the crystal and each strained cell's atoms, and gives the stresses. Our own scripts combine them and fit the constants.", "caveats": ["Those differ slightly, which adds to the error of any difference between the runs, and can by itself fail a check."]}, "caution": "Some of these results are doubtful; see the notes after them.", "values": {"bulk_modulus_in_GPa": 321, "shear_modulus_in_GPa": 184, "Young's_modulus_in_GPa": 464}, "structure": {"cell": {"a": 3.113, "b": 17.559, "c": 3.069}, "sites": [["Mo", "4c", 0, 0.072, 0.25], ["Mo", "4c", 0, 0.3148, 0.25], ["B", "4c", 0, 0.4726, 0.25], ["C", "4c", 0, 0.1908, 0.25]], "relaxed_in": "B3LYP", "starting_structure": "a calculated one from the Materials Project"}, "notes_on_the_results": {"notes": ["The DFT code strained the relaxed crystal in B3LYP. Its stresses are corrected for a coarse k-mesh by runs of r²SCAN. r²SCAN has next to no gap there, so a second coarse mesh checks that correction. With unscreened exchange a metal's shear constants may be further off.", "Elastic constants in GPa (atoms relaxed under strains of about 2%, x along a and y in the plane of a and b): C₁₁ = 545, C₁₂ = 211, C₁₃ = 202, C₂₂ = 533, C₂₃ = 201, C₃₃ = 586, C₄₄ = 163, C₅₅ = 243, C₆₆ = 176.", "A polycrystal, by Hill's mean: bulk modulus 321 GPa, shear modulus 184 GPa, Young's modulus 464 GPa, Poisson's ratio 0.26.", "With 243 k-points on the coarse mesh in place of 160, the bulk and shear moduli are 321 and 183 GPa, and single strains' stiffnesses move by up to 3%.", "Held at B3LYP's lattice and not its own, and with its atoms relaxed, r²SCAN gives a bulk modulus of 312 GPa and a shear modulus of 187 GPa."], "on_the_method": {"caveats": ["With 243 k-points on the coarse mesh in place of 160, the bulk and shear moduli are 321 and 183 GPa, and single strains' stiffnesses move by up to 3%."]}}, "run_times": {"this_calculation": ["r²SCAN relaxation in a fixed cell for the elastic constants, 7 runs (8 atoms, 22×22×22 k-mesh): from 2.6 min to 8.4 min (both of those: 5 steps) on 16 vCPUs, summing to 31 min.", "B3LYP relaxation in a fixed cell for the elastic constants, 6 runs (8 atoms, 160 k-points): from 87 s (4 steps) to 3.1 min (6 steps) on 16 vCPUs, summing to 15 min.", "r²SCAN single point for the elastic constants, 12 runs (8 atoms): from 6 s (160 k-points) to 8 s (243 k-points) on 4 vCPUs (AMD EPYC), summing to 87 s.", "r²SCAN single point for the elastic constants, 6 runs (8 atoms, 22×22×22 k-mesh): 32 s to 1.8 min each on 16 vCPUs, summing to 5.8 min.", "B3LYP single point for the elastic constants, 6 runs (8 atoms, 243 k-points): 49 s to 1.8 min each on 16 vCPUs, summing to 6.5 min.", "Together these used 15 vCPU-hours."]}}